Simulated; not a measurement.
{"formula": "MnSnGe2Br8", "space_group": "P-1", "property": "relaxed structure and formation energy", "method": {"name": "r²SCAN+U+rVV10 (U = 1.7 eV on Mn)", "program": "dft", "known_error": "On oxides and halides with a U in our tests, it missed measured formation enthalpies by 0.03 eV per atom and volumes by 2% on average. Its competing phases and elements may have used any of our builds. Put on one zero, their energies agreed within 0.13 meV per atom in nine of ten, but about one magnetic run in fifty ended in another state."}, "notes": ["A learned potential took the relaxation's first steps, and DFT finished it. No distortion of lower symmetry was looked for, except any that an order of spins or orbitals brings, so the crystal may be unstable against one.", "The values with spin–orbit coupling rest on a further run, with no atom moved and the spins started along c. All the others leave it out.", "The hull is built from a list of measured and predicted phases of these elements, in the same method. Most of those were relaxed by a learned potential and then loosely by DFT, which in a few left the potential's cell as it was.", "The energies of the metals with a U, and of O₂, F₂ and Cl₂, each have a shift that is fitted to measured formation enthalpies.", "A label such as Br1 counts that element's sites, in the structure's order.", "Our list of phases has no other structure of this formula, so none was compared.", "Its gap is called direct or indirect in the zone of the magnetic cell, which is twice as large as the crystal's primitive cell and folds its bands.", "In our tests on five chlorides and bromides, the gap in r²SCAN with a U was up to 1.5 eV too narrow.", "r²SCAN+U+rVV10 can choose the wrong magnetic order, or give one to a crystal that really has none."], "structure": {"cell": {"a": 6.366, "b": 6.894, "c": 8.369, "alpha": 89.32, "beta": 89.99, "gamma": 88.31}, "sites": [["Mn", "1a", 0, 0, 0], ["Sn", "1b", 0, 0, 0.5], ["Ge", "2i", 0.4692, 0.4621, 0.7618], ["Br", "2i", 0.2276, 0.8284, 0.7751], ["Br", "2i", 0.236, 0.3279, 0.981], ["Br", "2i", 0.2661, 0.8642, 0.2313], ["Br", "2i", 0.2599, 0.3485, 0.5222]], "relaxed_in": "r²SCAN+U+rVV10 (U = 1.7 eV on Mn)", "before_relaxation": {"source": "a calculated one from the Alexandria database", "space_group": "P-1", "cell": {"a": 6.54, "b": 6.987, "c": 8.516, "alpha": 89.72, "beta": 89.94, "gamma": 87.84}, "sites": [["Mn", "1a", 0, 0, 0], ["Sn", "1b", 0, 0, 0.5], ["Ge", "2i", 0.4656, 0.4588, 0.7635], ["Br", "2i", 0.211, 0.8239, 0.7782], ["Br", "2i", 0.2473, 0.3194, 0.9824], ["Br", "2i", 0.2508, 0.8544, 0.2275], ["Br", "2i", 0.2713, 0.3371, 0.5221]]}}, "values": {"formation_energy_eV_per_atom": -0.755, "energy_above_hull_meV_per_atom": 50, "band_gap_eV": 2.28, "gap_is_direct": false, "least_direct_gap_eV": 2.49, "density_g_per_cm3": 4.33, "volume_Å3_per_atom": 30.59, "magnetic_order": "antiferromagnetic", "kind_of_order_is_decided_in_this_method": true, "net_moment_μB_per_formula_unit": 0.0, "formation_energy_with_spin_orbit_eV_per_atom": -0.749, "band_gap_with_spin_orbit_eV": 2.25, "dimensions_of_bonding": 3, "is_polar": false, "nearest_neighbours_Å": {"Ge–Br": 2.54, "Mn–Br": 2.64, "Sn–Br": 2.94}, "neighbours": {"Mn": "6 Br (2 at 2.64, 2 at 2.71 and 2 at 2.75 Å) [MnBr₆ octahedron]", "Sn": "6 Br (2 at 2.94 and 4 at 2.96 Å) [SnBr₆ octahedron, angles 79 to 101°]", "Ge": "6 Br at 2.54 to 3.24 Å", "Br1 and Br3": "1 Mn at 2.64 to 2.71 Å, 1 Ge at 2.77 to 2.92 Å and 1 Sn at 2.94 to 2.96 Å", "Br2": "2 Ge at 2.54 and 3.24 Å and 1 Mn at 2.75 Å", "Br4": "2 Ge at 2.55 and 3.22 Å and 1 Sn at 2.96 Å"}, "lowest_mixture_of_other_formulas": [{"formula": "GeBr2", "space_group": "P2_1/c", "share_of_atoms": 0.5, "formation_energy_eV_per_atom": -0.563, "structure_is_from": "the Materials Project"}, {"formula": "MnBr2", "space_group": "P-3m1", "share_of_atoms": 0.25, "formation_energy_eV_per_atom": -1.259, "structure_is_from": "the Materials Project"}, {"formula": "SnBr2", "space_group": "Pnma", "share_of_atoms": 0.25, "formation_energy_eV_per_atom": -0.832, "structure_is_from": "the Materials Project"}], "energy_above_that_mixture_meV_per_atom": 50}, "notes_on_the_results": {"notes": ["Through its 6 Br, Mn shares edges with 2 Sn, and corners with 8 Ge. Through its 6 Br, Sn shares edges with 2 Mn, and corners with 8 Ge. Through its 6 Br, Ge shares edges with 2 Ge, and corners with 4 Mn and 4 Sn.", "The formation energy is relative to Mn's fitted energy, grey Sn, diamond Ge and solid Br₂.", "Occupations of the d shells' natural orbitals, out of 1 for each spin, with U = 1.7 eV on Mn: Mn, majority 1.00 × 3, 0.99 × 2 and minority 0.10, 0.09, 0.03 × 2, 0.02."]}, "run_times": {"relaxation_and_ground_state": ["The learned potential PET-OMat, first guess at the structure, which DFT may not use (12 atoms): 10 s on 4 vCPUs (AMD EPYC).", "r²SCAN+U+rVV10 single point, 14 runs (spin-polarised): from 5 s (12 atoms, 36 k-points, light settings) to 19 s (24 atoms, 18 k-points, light settings) on 16 vCPUs (Intel Xeon), summing to 2.6 min.", "r²SCAN+U+rVV10 relaxation, 3 runs (spin-polarised): from 40 s (12 atoms, 108 k-points, 2 steps) to 53 s (24 atoms, 54 k-points, 2 steps) on 16 vCPUs (Intel Xeon), summing to 2.3 min.", "r²SCAN+U+rVV10 single point with band energies, 6 runs (24 atoms, spin-polarised): from 24 s (12 k-points, bands at 13 k-points) to 69 s (54 k-points, bands at 70 k-points) on 16 vCPUs (Intel Xeon), summing to 4.9 min.", "r²SCAN+U+rVV10+SOC single point with band energies (24 atoms, 12 k-points, bands at 13 k-points): 50 s on 16 vCPUs (Intel Xeon).", "Together these used 2.8 vCPU-hours."]}}